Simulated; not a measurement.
{"formula": "SmGd3Al4O12", "space_group": "Pm", "property": "electric field gradients and quadrupole couplings", "method": {"name": "r²SCAN", "program": "our DFT code", "known_error": "In our tests on 74 crystals, none a known magnet or with a U, 83 quadrupole couplings lay typically 10% from the measured ones, but small ones can be far off, and in four salts with nearly degenerate d orbitals Fe's Mössbauer splittings were mostly 1.6 to 3 times too large."}, "notes": ["The gradients are for atoms at rest. Vzz is the tensor's principal value of largest size. A coupling is the size of eQVzz/h, for the isotope's tabulated quadrupole moment Q (Stone, IAEA, INDC(NDS)-0833, 2021). A site's number counts its element's sites in the structure's order.", "Spin–orbit coupling is left out, which can move the gradients at and beside Gd. In our tests it moved some heavy elements' by next to nothing, and Bi's in Bi₂Se₃ by over half.", "The gradient at Gd1, Gd2 and Gd3 is less sure than the known error says: in our tests on three metals, Gd's was 0.4 to 1.6 times the measured one.", "The gradients are those of the magnetic state, whose order, uneven filling of the orbitals or slight distortion can give a site a gradient or an asymmetry that the structure's symmetry forbids. Where it makes a site's atoms differ, the largest is given. An NQR line leaves out the hyperfine field of that order, which would split it.", "Any hyperfine field from the 4f moments of Sm is left out.", "The remaining notes are on the crystal's structure and ground state.", "Sm is calculated as trivalent, with its 4f electrons held in the core, so their moment and levels are left out. Its PAW file is pslibrary's, regenerated with an added f projector that was set by agreement with VASP.", "Sm's empty 4f level may really lie below the conduction band, and narrow the gap.", "The gap in r²SCAN is usually too narrow, unless a real 4f level lies inside it.", "r²SCAN can choose the wrong magnetic order, or give one to a crystal that really has none."], "caution": "Some of these results are doubtful; see the notes after them.", "values": {"sites": {"Sm": {"Vzz_1e21_V_per_m2": null}, "Gd1": {"Vzz_1e21_V_per_m2": -13.6, "asymmetry": 0.39, "isotope": "155Gd", "quadrupole_coupling_size_MHz": 419, "highest_NQR_line_MHz": 215}, "Gd2": {"Vzz_1e21_V_per_m2": -13.6, "asymmetry": 0.36, "isotope": "155Gd", "quadrupole_coupling_size_MHz": 417, "highest_NQR_line_MHz": 213}, "Gd3": {"Vzz_1e21_V_per_m2": -12.8, "asymmetry": 0.37, "isotope": "155Gd", "quadrupole_coupling_size_MHz": 393, "highest_NQR_line_MHz": 201}, "Al1": {"Vzz_1e21_V_per_m2": -0.21, "asymmetry": 0.94, "Vzz_axis": "at 19° to its shortest bond (to O)", "isotope": "27Al", "quadrupole_coupling_size_MHz": 0.727, "highest_NQR_line_MHz": 0.194}, "Al2": {"Vzz_1e21_V_per_m2": -0.11, "asymmetry": 0.79, "Vzz_axis": "at 25° to its shortest bond (to O)", "isotope": "27Al", "quadrupole_coupling_size_MHz": 0.389, "highest_NQR_line_MHz": 0.106}, "O1": {"Vzz_1e21_V_per_m2": 2.63, "asymmetry": 0.62, "isotope": "17O", "quadrupole_coupling_size_MHz": 1.63, "highest_NQR_line_MHz": 0.459}, "O2": {"Vzz_1e21_V_per_m2": 2.52, "asymmetry": 0.52, "isotope": "17O", "quadrupole_coupling_size_MHz": 1.56, "highest_NQR_line_MHz": 0.447}, "O3": {"Vzz_1e21_V_per_m2": 2.41, "asymmetry": 0.62, "isotope": "17O", "quadrupole_coupling_size_MHz": 1.49, "highest_NQR_line_MHz": 0.42}, "O4": {"Vzz_1e21_V_per_m2": 2.45, "asymmetry": 0.55, "isotope": "17O", "quadrupole_coupling_size_MHz": 1.52, "highest_NQR_line_MHz": 0.432}, "O5": {"Vzz_1e21_V_per_m2": -2.45, "asymmetry": 0.94, "isotope": "17O", "quadrupole_coupling_size_MHz": 1.52, "highest_NQR_line_MHz": 0.406}, "O6": {"Vzz_1e21_V_per_m2": 2.39, "asymmetry": 0.87, "isotope": "17O", "quadrupole_coupling_size_MHz": 1.48, "highest_NQR_line_MHz": 0.399}, "O7": {"Vzz_1e21_V_per_m2": 2.32, "asymmetry": 0.91, "isotope": "17O", "quadrupole_coupling_size_MHz": 1.44, "highest_NQR_line_MHz": 0.386}, "O8": {"Vzz_1e21_V_per_m2": 2.39, "asymmetry": 0.85, "isotope": "17O", "quadrupole_coupling_size_MHz": 1.48, "highest_NQR_line_MHz": 0.4}}}, "structure": {"cell": {"a": 5.256, "b": 7.452, "c": 5.304, "beta": 90.07}, "sites": [["Sm", "1a", -0.0009, 0, -0.0055], ["Gd", "1a", 0.4819, 0, 0.4968], ["Gd", "1b", 0.499, 0.5, 0.4212], ["Gd", "1b", 0.9821, 0.5, 0.9204], ["Al", "2c", 0.4905, 0.2505, 0.9589], ["Al", "2c", 0.991, 0.2506, 0.4586], ["O", "1a", 0.5602, 0, 0.9436], ["O", "1a", 0.9171, 0, 0.4475], ["O", "1b", 0.0643, 0.5, 0.4724], ["O", "1b", 0.4169, 0.5, 0.9748], ["O", "2c", 0.2087, 0.2131, 0.7413], ["O", "2c", 0.2744, 0.2108, 0.243], ["O", "2c", 0.708, 0.2895, 0.6754], ["O", "2c", 0.7743, 0.2891, 0.1748]], "relaxed_in": "r²SCAN", "starting_structure": "a calculated one from the Materials Project"}, "ground_state": {"method": "r²SCAN", "program": "our DFT code", "energy_above_hull_meV_per_atom": 1, "magnetic_order_without_the_4f_moments_of_Sm": "ferrimagnetic", "kind_of_order_is_decided_in_this_method": false}, "notes_on_the_results": {"notes": ["In 10²¹ V/m², Vzz comes out as −11.8 (asymmetry 0.46) at Sm. That isn't given as a value, since the 4f electrons are frozen as a round shell, which leaves out their own gradient.", "By Löwdin's projections, Al1's p orbital along the axis of Vzz holds 0.46 electrons, and the two across it 0.45 each on average; Al2's p orbital along the axis of Vzz holds 0.46 electrons, and the two across it 0.45 each on average. These counts move charge from anions to cations, so they compare only between sites with like neighbours, and to about 0.03 electron. In our tests an imbalance of under 0.2 electron followed the gradient poorly.", "Where the asymmetry is near 1, Vzz's sign and axis say little.", "The remaining notes are on the crystal's structure and ground state.", "The magnetic order is undecided, since the lowest states are too close to rank with confidence."]}, "run_times": {"this_property": ["Our DFT code, r²SCAN single point with electric field gradients (20 atoms, 192 k-points, spin-polarised): 34 s on 16 vCPUs (AMD EPYC).", "Our DFT code, r²SCAN single point (20 atoms, 192 k-points, spin-polarised): 47 s on 16 vCPUs (AMD EPYC).", "Together these used 22 vCPU-minutes."]}}